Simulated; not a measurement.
{"property": "energy of a planar fault in a random alloy", "host": "Ag", "host_structure": "fcc", "alloy": "Ag(1−x)Zn(x) at x = 0.167", "fault": "intrinsic stacking fault on (1 1 1)", "series": ["The intrinsic stacking fault on (1 1 1) in fcc Ag(1−x)Zn(x)"], "definition": "The energy is the excess over the same cell before it slips, for each unit of area. It's the mean over six planes, each slipped in turn, with no atoms changing places, and so with no segregation. The alloy is taken as random, in the host's structure, and needn't be stable so.", "method": "r²SCAN, with plane waves and PAW, in a leaning periodic cell of 72 atoms with no vacuum, and one fault in its 14 Å. The cell is a special quasirandom one of our own making, with as many guests in each plane, annealed so that their pairs, and the changes in those on slipping, are near a random alloy's. Its volume and atoms were relaxed. After each slip the atoms and the cell's height relaxed again. The plane waves faded out smoothly about a cutoff of 420 eV, with Gaussian smearing of 0.2 eV, and energies are taken to zero width. It was relaxed on 3×3×2 k-points, and its energy is on 6×6×4. The DFT code's search for lower electronic states ran on each final structure, on the coarser mesh, and included magnetic ones. PBEsol and RPBE repeated every slip as single points on r²SCAN's structures, at 330 and 330 eV. The structures were scaled by 0.988 for PBEsol and 1.026 for RPBE, which brings the pure host to that functional's own volume. There is no spin–orbit coupling, and no vibration or temperature. r²SCAN took 3 such cells, from different seeds, and the energy is their mean. The other methods took the first alone, and add r²SCAN's change from that to the mean. The details below are the first's.", "known_errors": "The changes from the pure host missed their check against six measured alloys, of Cu, Ag, Ni and Ge. All fell, as measured, but five fell too far, and the median error was 91% (19 mJ/m²). In Cu that can take the energy below zero, where the measured ones stay positive. The one semiconductor was GeSi, whose measured change is within its own error. Real alloys needn't be random. Denser k-meshes moved three metallic alloys' energies by about 2 mJ/m² or less, which is up to a third of a small one. Six pure metals in this short cell were within 3 mJ/m² of their own records, which is 16% for Ag. Dilute cells from different seeds can be alike, and then understate the error. ", "fault_energy_mJ_per_m2": {"r2SCAN": 7.5, "PBEsol": 2.4, "RPBE": 5.5}, "by_cell_r2SCAN_mJ_per_m2": [7.0, 9.0, 6.6], "by_slip_mJ_per_m2": {"r2SCAN": [6.9, 4.0, 9.2, 9.9, 6.0, 6.0], "PBEsol": [3.3, -5.0, 6.8, 4.6, 0.8, 0.4], "RPBE": [5.9, 0.3, 8.4, 7.2, 4.3, 3.4]}, "standard_deviation_of_single_slips_r2SCAN_mJ_per_m2": 2.2, "at_the_fault_r2SCAN": {"on_the_coarser_mesh_mJ_per_m2": 3.4, "bonds_across_a_plane": {"Ag–Ag": {"count": 25.0, "mean_ang": 2.894}, "Ag–Zn": {"count": 10.0, "mean_ang": 2.846}, "Zn–Zn": {"count": 1.0, "mean_ang": 2.897}}}, "before_the_slip_r2SCAN": {"a_ang": 4.064, "a_over_the_host's": 0.9899, "bonds_in_the_cell": {"Ag–Ag": {"count": 299.0, "mean_ang": 2.887}, "Ag–Zn": {"count": 122.0, "mean_ang": 2.84}, "Zn–Zn": {"count": 11.0, "mean_ang": 2.895}}, "mean_bader_charges_e": {"Ag": -0.06, "Zn": 0.28}, "cell_ang": [[8.62, -4.977, 0.0], [0.0, 9.954, 0.0], [0.0, 0.0, 14.077]], "atoms_ang": ["Ag 1.460 0.802 1.153", "Ag 2.877 3.335 1.192", "Ag 4.273 0.813 1.181", "Ag 5.776 3.378 1.170", "Ag 7.163 0.826 1.173", "Ag -0.013 8.337 1.204", "Ag 1.432 5.843 1.177", "Zn 2.868 -1.640 1.183", "Ag 4.322 5.863 1.147", "Ag 5.718 -1.710 1.187", "Zn 7.183 -4.150 1.154", "Ag -0.023 3.279 1.147", "Ag 2.840 1.695 3.610", "Ag 4.354 4.186 3.511", "Ag 5.719 1.711 3.532", "Zn 7.180 4.153 3.503", "Ag -0.028 6.658 3.532", "Ag 1.438 -0.837 3.520", "Ag 2.896 6.630 3.508", "Ag 4.285 -0.849 3.519", "Zn 5.726 -3.317 3.530", "Ag 7.132 -0.834 3.513", "Ag -0.107 1.599 3.462", "Ag 1.393 4.128 3.521", "Ag 0.019 0.051 5.859", "Zn 1.393 2.485 5.841", "Ag 2.841 0.056 5.944", "Zn 4.316 2.480 5.863", "Ag 5.716 0.056 5.881", "Ag 7.182 2.530 5.849", "Ag 0.006 4.970 5.865", "Ag 1.471 7.463 5.886", "Ag 2.877 4.877 5.862", "Ag 4.297 -2.491 5.891", "Ag 5.752 4.980 5.811", "Ag 7.158 -2.467 5.833", "Zn 1.418 0.816 8.232", "Ag 2.869 3.224 8.156", "Ag 4.267 0.748 8.249", "Ag 5.712 3.280 8.173", "Ag 7.214 0.827 8.219", "Ag 0.048 8.338 8.211", "Ag 1.482 5.839 8.221", "Zn 2.883 -1.678 8.217", "Ag 4.327 5.776 8.261", "Ag 5.727 -1.689 8.249", "Ag 7.184 -4.152 8.201", "Ag 0.049 3.278 8.156", "Ag 2.883 1.647 10.567", "Zn 4.311 4.104 10.536", "Ag 5.754 1.665 10.553", "Ag 7.116 4.167 10.540", "Ag 0.045 6.659 10.579", "Ag 1.477 -0.817 10.524", "Ag 2.980 6.614 10.581", "Ag 4.328 -0.891 10.633", "Zn 5.782 -3.323 10.555", "Ag 7.209 -0.844 10.546", "Ag -0.015 1.649 10.521", "Ag 1.495 4.147 10.536", "Ag 0.003 0.007 12.900", "Ag 1.441 2.465 12.894", "Zn 2.886 0.028 12.911", "Ag 4.313 2.488 12.893", "Ag 5.709 -0.016 12.924", "Ag 7.214 2.491 12.905", "Ag 0.014 4.980 12.900", "Ag 1.558 7.549 12.946", "Ag 2.888 4.983 12.890", "Zn 4.307 -2.458 12.934", "Ag 5.710 5.020 12.849", "Ag 7.121 -2.508 12.884"]}, "run_times": ["r²SCAN relaxation of the perfect crystal, in the DFT code (1 atoms): 11 s on 8 vCPUs (AMD EPYC).", "r²SCAN relaxation and single point of the perfect alloy, in the DFT code, 3 runs (72 atoms): 1,006 to 1,750 s each on 16 vCPUs (AMD EPYC, Intel Xeon).", "r²SCAN relaxation and single point of the alloy, slipped on one plane, in the DFT code, 18 runs (72 atoms): 621 to 2,796 s each on 16 vCPUs (AMD EPYC, Intel Xeon).", "PBEsol search for the perfect crystal's volume, in the DFT code (1 atoms): 5 s on 8 vCPUs (AMD EPYC).", "PBEsol single points on r²SCAN's structures, in the DFT code, 7 runs (72 atoms): 201 to 858 s each on 16 vCPUs (AMD EPYC, Intel Xeon).", "RPBE search for the perfect crystal's volume, in the DFT code (1 atoms): 6 s on 8 vCPUs (AMD EPYC).", "RPBE single points on r²SCAN's structures, in the DFT code, 7 runs (72 atoms): 180 to 509 s each on 16 vCPUs (AMD EPYC, AMD EPYC 9R45, Intel Xeon)."]}